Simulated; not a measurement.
{"property": "core-level binding energies and their shifts (XPS)", "molecule": "Hdmae", "molecule_name": "2-dimethylaminoethanol", "structure_from": "One conformer of a single free molecule, which r²SCAN+rVV10 in our DFT code relaxed from the learned potential OrbMol's. Some such vapours are largely dimers, and some of these compounds may never have been made.", "definition": "A binding energy is the energy that takes one electron out of that atom's core shell, with the other electrons relaxed and the nuclei held, as in the main line of an X-ray photoelectron spectrum (XPS). It counts from the vacuum level. A shift is this line less the other, so that a positive one is a higher binding energy. Its initial-state part is the change in the depth of the shell's Kohn–Sham level without a hole, and its final-state part is the rest, which is negative where the hole is better screened. Satellites, multiplets and vibrations are left out.", "method": "Plane-wave PAW DFT in VASP 6.6.1, in r²SCAN, HSE06, RPBE and PBEsol, all on that one structure, with a cutoff of 450 eV, real-space projectors, Gaussian smearing of 0.05 eV and a cube 16 Å wide, with the Coulomb kernel cut off. The PAW files are C, N_GW, O and H. Each energy is the difference of two self-consistent total energies, with and without the hole (ΔSCF). The hole is spherical and has no spin, and the rest of the core is frozen. The runs have no spin. The electron leaves the molecule. With a hole the bands' fillings are held, with few or no empty bands, so VASP's warnings of too few bands and of their order are expected. The energy is minimised until a step gains under 3 meV, or for at most 40 steps (twice, if those still gain over 30), in PBEsol from the ground state's orbitals, and then in each other functional from the last one's. That aims at the state which grows out of the ground state, though where the hole pulls an empty level down, electrons can drift into it. Charges are Bader's, from critic2, and count the hole's own. They're only a rough guide to a shift, since a hole makes its atom's basin swell, and the border between two atoms of one element moves easily.", "scale": "The calculation gives only differences, so each functional is made to match one measured line of each element, which no shift depends on: C 1s at 290.84 eV in CH4 gas (as given by Wang and Chong, 2025); N 1s at 405.52 eV in NH3 gas (as given by Jana and Herbert, 2023); O 1s at 539.9 eV in H2O gas (as given by Ozaki et al., 2016).", "known_errors": "Our lab check was on free molecules. r²SCAN missed 90 measured shifts between two gases or two atoms of one by 0.14 eV on average, or 7% of their mean size (HSE06 by 0.16 eV, RPBE by 0.21 eV and PBEsol by 0.17 eV), and by 0.8 at most, and had the right sign in 86 of the 86 of 0.2 eV or more. That met our own marks. On the molecules by which we chose the PAW files, r²SCAN's shifts differed on average from those of all-electron PySCF, whose whole core relaxes, by 0.05 eV for C (1%; 10 molecules; 0.03 eV in the final-state part alone), 0.04 eV for N (1%; 8 molecules; 0.02 eV in the final-state part alone) and 0.03 eV for O (2%; 8 molecules; 0.05 eV in the final-state part alone). A line also depends on its structure: bonds 0.02 Å shorter moved one molecule's Hf 4f by 0.22 eV.", "lines": [{"line": "C 1s", "atom": "C1", "which_is": "C bonded to 3 H and N", "atoms_like_it_with_itself": 2, "bond_lengths_ang": {"H": [1.09, 1.09, 1.1], "N": [1.45]}, "binding_energy_eV": {"r²SCAN": 291.48, "HSE06": 291.5, "RPBE": 291.41, "PBEsol": 291.49}, "shifts": [{"from": "free CH4's C bonded to 4 H", "eV": {"r²SCAN": 0.64, "HSE06": 0.66, "RPBE": 0.57, "PBEsol": 0.65}, "initial-state_part_in_r²SCAN_eV": 1.24, "final-state_part_in_r²SCAN_eV": -0.6}], "in_r²SCAN": {"bader_charge_without_and_with_the_hole_e": [0.34, -0.75]}}, {"line": "N 1s", "atom": "N2", "which_is": "N bonded to 3 C", "atoms_like_it_with_itself": 1, "bond_lengths_ang": {"C": [1.45, 1.45, 1.46]}, "binding_energy_eV": {"r²SCAN": 405.0, "HSE06": 405.04, "RPBE": 404.97, "PBEsol": 405.18}, "shifts": [{"from": "free NH3's N bonded to 3 H", "eV": {"r²SCAN": -0.52, "HSE06": -0.48, "RPBE": -0.55, "PBEsol": -0.34}, "initial-state_part_in_r²SCAN_eV": 0.89, "final-state_part_in_r²SCAN_eV": -1.41}], "in_r²SCAN": {"bader_charge_without_and_with_the_hole_e": [-1.14, -1.14]}}, {"line": "C 1s", "atom": "C3", "which_is": "C bonded to 2 H, N and C", "atoms_like_it_with_itself": 1, "bond_lengths_ang": {"H": [1.09, 1.11], "N": [1.46], "C": [1.52]}, "binding_energy_eV": {"r²SCAN": 291.4, "HSE06": 291.44, "RPBE": 291.33, "PBEsol": 291.45}, "shifts": [{"from": "free CH4's C bonded to 4 H", "eV": {"r²SCAN": 0.56, "HSE06": 0.6, "RPBE": 0.49, "PBEsol": 0.61}, "initial-state_part_in_r²SCAN_eV": 1.36, "final-state_part_in_r²SCAN_eV": -0.8}], "in_r²SCAN": {"bader_charge_without_and_with_the_hole_e": [0.38, -0.75]}}, {"line": "C 1s", "atom": "C4", "which_is": "C bonded to 2 H, O and C", "atoms_like_it_with_itself": 1, "bond_lengths_ang": {"H": [1.09, 1.1], "O": [1.41], "C": [1.52]}, "binding_energy_eV": {"r²SCAN": 291.95, "HSE06": 291.98, "RPBE": 291.86, "PBEsol": 291.97}, "shifts": [{"from": "free CH4's C bonded to 4 H", "eV": {"r²SCAN": 1.11, "HSE06": 1.14, "RPBE": 1.02, "PBEsol": 1.13}, "initial-state_part_in_r²SCAN_eV": 1.71, "final-state_part_in_r²SCAN_eV": -0.6}], "in_r²SCAN": {"bader_charge_without_and_with_the_hole_e": [0.59, -0.54]}}, {"line": "O 1s", "atom": "O5", "which_is": "O bonded to H and C", "atoms_like_it_with_itself": 1, "bond_lengths_ang": {"H": [0.97], "C": [1.41]}, "binding_energy_eV": {"r²SCAN": 538.11, "HSE06": 538.11, "RPBE": 538.05, "PBEsol": 538.15}, "shifts": [{"from": "free H2O's O bonded to 2 H", "eV": {"r²SCAN": -1.79, "HSE06": -1.79, "RPBE": -1.85, "PBEsol": -1.75}, "initial-state_part_in_r²SCAN_eV": -0.53, "final-state_part_in_r²SCAN_eV": -1.26}], "in_r²SCAN": {"bader_charge_without_and_with_the_hole_e": [-1.16, -0.72]}}], "agreement_of_the_functionals": {"shifts_whose_sign_they_agree_on": 5, "shifts_whose_sign_they_disagree_on": 0, "their_mean_span": "0.13 eV, or 14% of the shifts' mean size"}, "structure": {"about": "In Å. The atoms with lines are numbered.", "atoms": ["C1 0.00 0.00 0.00", "N2 0.26 1.20 0.78", "C3 0.90 2.24 -0.01", "C4 2.36 1.89 -0.26", "O5 3.00 1.57 0.96", "C -0.97 1.68 1.40", "H 0.93 -0.39 -0.41", "H -0.69 0.19 -0.84", "H -0.44 -0.77 0.64", "H -0.76 2.54 2.02", "H -1.73 1.97 0.65", "H -1.40 0.89 2.03", "H 0.37 2.42 -0.96", "H 0.86 3.17 0.57", "H 2.87 2.75 -0.70", "H 2.44 1.06 -0.97", "H 2.32 1.14 1.49"]}, "run_times": ["the ground state of a molecule in VASP, in PBEsol and then RPBE and then r²SCAN and then HSE06 (17 atoms): 192 s on 16 vCPUs (AMD EPYC).", "a core hole of a molecule in VASP, in PBEsol and then RPBE and then r²SCAN and then HSE06, 5 runs (17 atoms): 147 to 273 s each on 16 vCPUs (AMD EPYC)."]}